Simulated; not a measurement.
{"formula": "SrBi2Ta2O9", "space_group": "Cmc2_1", "property": "a dopant's or impurity's charge states, levels and formation energy", "of": {"defect": "Ba on Bi's site"}, "series": ["Guests on Bi's site in SrBi2Ta2O9 (Cmc2_1)", "Ba on Bi's site in different crystals"], "results": {"r²SCAN": {"method": {"name": "r²SCAN supercell at one k-point, searched from several starting structures in PBEsol, corrected for its size, and set against HSE06's band edges, with the energies of the states that are stable or nearly so from a larger supercell of 252 atoms", "program": "VASP 6.6.1 for the supercells and the alignment of the band edges, and our DFT code for the host's permittivities, gap in HSE06 and competing phases, with our own scripts for the search, the relaxations and the size correction", "known_error": "As it's run here, 23 levels of single acceptors were 0.20 eV from measured ones on average, or 48% of their mean depth, and mostly too deep. It gave no value for 1 more, which may be the harder ones. The tests of the method as it's run here weren't blind: the calculation, and our rules for which values count, were refined after results on those cases had been seen, though nothing was fitted to them. With earlier builds and no larger supercell, a blind test missed our pass mark on 15 acceptors, whose depths were 0.20 eV from measured ones on average (75% of the mean depth), and mostly too large. Formation energies were checked only for 8 interstitial 3d metals in Si, and were 0.43 eV (16%) from measured ones on average, and mostly too low.", "formation_energies": "They are VASP's, all lowered by 0.08 eV, which is our DFT code's difference from it on single points at a charge of −1, each with its own elements. That is because VASP's PAW files here are lighter."}, "values": {"host_band_gap_in_HSE06_eV": 3.77, "stable_charges": null, "transition_levels": [{"charges": "+3/+2", "above_valence_band_eV": null, "below_conduction_band_eV": null}, {"charges": "+2/-1", "above_valence_band_eV": null, "below_conduction_band_eV": null}], "formation_energy_with_fermi_level_at_valence_band_top_eV": {"+3": -1.49, "+2": null, "+1": 0.37, "-1": 2.22}, "formation_energy_with_fermi_level_in_mid_gap_eV": null, "growth_for_these_energies": {"favours_the_defect": "most", "chemical_potentials_from_elements_at_0_K_eV": {"Ba": -5.52, "Bi": -1.56}, "in_equilibrium_with": ["O₂ gas at 1000 K and 1 bar", "solid Bi₂O₃ from the Materials Project", "solid BaSrTa₂O₇ from the Materials Project"]}}, "bader_charges": {"method": "Bader's partition of r²SCAN's density in our DFT code, on VASP's structures and spins, in units of e. They are usually much smaller than formal charges.", "by_the_cell's_charge": {"+3": {"guest": 1.63, "atom_that_it_replaces": 1.98, "nearest_neighbours": [{"element": "O", "count": 9, "mean_charge": -1.08, "in_the_perfect_crystal": -1.25}]}, "−1": {"guest": 1.62, "atom_that_it_replaces": 1.98, "nearest_neighbours": [{"element": "O", "count": 9, "mean_charge": -1.26, "in_the_perfect_crystal": -1.25}]}}}, "second_code": {"method": "Our DFT code repeated the stable states in r²SCAN as single points on VASP's structures and spins, with its own PAW files and its own energies of the elements. It then searched each for a lower electronic state, with the spin free and the atoms held. The structures, the band edges, any change in a larger supercell and any hydrogen-like estimate are taken from the first calculation, so those aren't checked.", "search_by_charge": {"+3": "It found no state more than 0.05 eV lower.", "−1": "It found no state more than 0.05 eV lower."}}}, "HSE06": {"method": {"name": "HSE06 supercell at one k-point, with the atoms relaxed from where r²SCAN left them after a search in PBEsol, and corrected for its size, with r²SCAN's changes of energy in a larger supercell of 252 atoms", "program": "Our DFT code, after the semilocal runs in VASP 6.6.1, with our own scripts for the search, the relaxations and the size correction", "known_error": "As it's run here, 22 levels of single acceptors were 0.12 eV from measured ones on average, or 29% of their mean depth. It gave no value for 2 more, which may be the harder ones. The tests of the method as it's run here weren't blind: the calculation, and our rules for which values count, were refined after results on those cases had been seen, though nothing was fitted to them."}, "values": {"host_band_gap_eV": 3.76, "stable_charges": [3, 2, -1], "further_charges_may_be_stable": true, "transition_levels": [{"charges": "+3/+2", "above_valence_band_eV": 0.91, "below_conduction_band_eV": 2.84}, {"charges": "+2/-1", "above_valence_band_eV": 1.07, "below_conduction_band_eV": 2.69}]}}, "DD-RSH-CAM": {"method": {"name": "DD-RSH-CAM supercell at one k-point, with the atoms relaxed from where r²SCAN left them after a search in PBEsol, and corrected for its size, with r²SCAN's changes of energy in a larger supercell of 252 atoms", "program": "Our DFT code, after the semilocal runs in VASP 6.6.1, with our own scripts for the search, the relaxations and the size correction", "known_error": "As it's run here, 20 levels of single acceptors were 0.53 eV from measured ones on average, or 122% of their mean depth, and mostly too deep. We count that as a miss. It gave no value for 4 more, which may be the harder ones. The tests of the method as it's run here weren't blind: the calculation, and our rules for which values count, were refined after results on those cases had been seen, though nothing was fitted to them."}, "values": {"host_band_gap_eV": 4.43, "stable_charges": [3, 2, -1], "transition_levels": [{"charges": "+3/+2", "above_valence_band_eV": 1.29, "below_conduction_band_eV": 3.14}, {"charges": "+2/-1", "above_valence_band_eV": 1.59, "below_conduction_band_eV": 2.84}], "further_charges_may_be_stable": true}}}, "agreement": "The functionals HSE06 and DD-RSH-CAM agree that this defect can turn positive (a donor level) or negative (an acceptor level), and that it is stable at a charge of +3, +2 and −1. A level counts here however deep it is, and needn't dope the crystal. Further charges may be stable in each. The defect has no settled list of charges in r²SCAN. Of the levels that can be compared, (+2/−1) differs most: HSE06 and DD-RSH-CAM put it 28% and 36% of the way up their gaps, and differ by 8% of the gap. Levels that aren't settled in r²SCAN are left out of this comparison, and may differ more. These results aren't independent: the hybrids start from r²SCAN's structures and spins, or from each other's, and try no other charge, and r²SCAN takes HSE06's band edges.", "formation_energy_from_the_elements_in_mid_gap": {"about": "The guest comes from its element at 0 K, and any atom that it replaces returns to its own, so no compound limits their chemical potentials. The Fermi level is in the middle of HSE06's gap, and each method has its own lowest charge there. The elements have r²SCAN's structures and magnetic orders in each method, but for weak moments and moves worth under 0.05 eV, and any change that r²SCAN found in a larger supercell is added in each. Unless it's noted otherwise, the r²SCAN and rev-vdW-DF2 values are VASP's, shifted by our DFT code's difference from it on single points in r²SCAN. The HSE06 value comes from the same code and supercells as its levels, with no dispersion forces. The rev-vdW-DF2 value comes from single points in VASP on r²SCAN's structures and spins, at each charge within 0.5 eV of the lowest in r²SCAN. HSE06's and rev-vdW-DF2's formation energies haven't been checked against measurements.", "r²SCAN": {"no_value": "It isn't settled in this method."}, "HSE06": {"program": "our DFT code", "charge": -1, "energy_eV": -3.52, "by_charge_with_fermi_level_at_valence_band_top_eV": {"+3": -5.77, "+2": -4.86, "−1": -1.65}}, "rev-vdW-DF2": {"no_value": "It isn't settled in this method."}}, "explaining_quantities": {"about": "These are for the first supercell, and the charges that came out stable, except those whose energy is only an estimate. Each functional relaxes from the last one's structure, and stops once it's predicted to gain under 8 meV more (16 in r²SCAN, after its first step), so distances may be a few hundredths of an Å off its own minimum, or still the last one's. One k-point can split bonds that should be equal, by as much as 6% for a soft centre in a narrow gap, and so a splitting of that size doesn't show a real distortion. A guest's move off its site may be false too. Orbitals are Kohn–Sham ones at the supercell's one k-point, which misses the band edges, and count from that functional's own valence-band top with no correction for the cell's charge, so they aren't transition levels. The nearest atoms needn't all be bonded.", "host_band_edges_on_r²SCAN's_structure_with_the_mean_potentials_aligned": {"r²SCAN": {"valence_band_top_eV": 0.0, "conduction_band_bottom_eV": 2.92}, "HSE06": {"valence_band_top_eV": -0.57, "conduction_band_bottom_eV": 3.2}}, "host_static_permittivity_in_r²SCAN_principal_values": [65.8, 75.7, 85.4], "r²SCAN": {"moments_and_shares": "within VASP's atomic spheres", "nearest_atoms_of_the_replaced_atom_Å": {"O": [2.18, 2.27, 2.32, 2.46, 2.53, 2.61]}, "by_charge": {"+3": {"is_settled": false, "nearest_atoms_Å": {"O": [2.63, 2.63, 2.66, 2.67, 2.75, 2.81, 2.83, 2.96, 3.2]}, "guest_off_its_site_Å": 0.89, "largest_move_of_a_host_atom_Å": 1.89, "the_cell's_moment_μB": 0, "highest_filled_orbital": {"eV": 0.04, "percent_on_the_guest": 0}, "lowest_empty_orbital": {"eV": 3.24, "percent_on_the_guest": 0}}, "-1": {"is_settled": false, "nearest_atoms_Å": {"O": [2.64, 2.7, 2.7, 2.72, 2.78, 2.78, 2.9, 3.12, 3.15]}, "guest_off_its_site_Å": 0.56, "largest_move_of_a_host_atom_Å": 0.22, "the_cell's_moment_μB": 0, "highest_filled_orbital": {"eV": 0.0, "percent_on_the_guest": 0}, "lowest_empty_orbital": {"eV": 3.21, "percent_on_the_guest": 0}}}}, "HSE06": {"moments_and_shares": "Hirshfeld's and Voronoi's, in our DFT code", "nearest_atoms_of_the_replaced_atom_Å": {"O": [2.13, 2.23, 2.31, 2.39, 2.55]}, "by_charge": {"+3": {"nearest_atoms_Å": {"O": [2.61, 2.63, 2.65, 2.66, 2.75, 2.78, 2.81, 2.96, 3.21]}, "guest_off_its_site_Å": 0.93, "largest_move_of_a_host_atom_Å": 1.89, "the_cell's_moment_μB": 0, "highest_filled_orbital": {"eV": 0.03, "percent_on_the_guest": 1}, "lowest_empty_orbital": {"eV": 4.12, "percent_on_the_guest": 0}}, "+2": {"nearest_atoms_Å": {"O": [2.68, 2.71, 2.72, 2.75, 2.76, 2.79, 2.86, 2.87, 3.01, 3.08, 3.3]}, "guest_off_its_site_Å": 0.87, "largest_move_of_a_host_atom_Å": 1.61, "the_cell's_moment_μB": 1, "moment_on_the_guest_μB": 0.02, "highest_filled_orbital": {"eV": 0.12, "percent_on_the_guest": 0}, "lowest_empty_orbital": {"eV": 2.31, "percent_on_the_guest": 2}}, "-1": {"nearest_atoms_Å": {"O": [2.62, 2.67, 2.7, 2.72, 2.73, 2.81, 2.91, 3.13, 3.18]}, "guest_off_its_site_Å": 0.58, "largest_move_of_a_host_atom_Å": 0.2, "the_cell's_moment_μB": 0, "highest_filled_orbital": {"eV": 0.04, "percent_on_the_guest": 0}, "lowest_empty_orbital": {"eV": 4.08, "percent_on_the_guest": 0}}}}, "DD-RSH-CAM": {"moments_and_shares": "Hirshfeld's and Voronoi's, in our DFT code", "nearest_atoms_of_the_replaced_atom_Å": {"O": [2.11, 2.2, 2.31, 2.34, 2.57]}, "by_charge": {"+3": {"nearest_atoms_Å": {"O": [2.6, 2.64, 2.64, 2.68, 2.74, 2.76, 2.81, 3.01]}, "guest_off_its_site_Å": 0.93, "largest_move_of_a_host_atom_Å": 1.9, "the_cell's_moment_μB": 0, "highest_filled_orbital": {"eV": -0.01, "percent_on_the_guest": 0}, "lowest_empty_orbital": {"eV": 4.81, "percent_on_the_guest": 0}}, "+2": {"nearest_atoms_Å": {"O": [2.67, 2.69, 2.7, 2.75, 2.76, 2.78, 2.84, 2.91, 3.04, 3.13, 3.31]}, "guest_off_its_site_Å": 0.9, "largest_move_of_a_host_atom_Å": 1.59, "the_cell's_moment_μB": 1, "moment_on_the_guest_μB": 0.01, "highest_filled_orbital": {"eV": 0.03, "percent_on_the_guest": 0}, "lowest_empty_orbital": {"eV": 3.5, "percent_on_the_guest": 2}}, "-1": {"nearest_atoms_Å": {"O": [2.62, 2.65, 2.69, 2.74, 2.74, 2.83, 2.93, 3.1, 3.23]}, "guest_off_its_site_Å": 0.6, "largest_move_of_a_host_atom_Å": 0.22, "the_cell's_moment_μB": 0, "highest_filled_orbital": {"eV": 0.04, "percent_on_the_guest": 0}, "lowest_empty_orbital": {"eV": 4.77, "percent_on_the_guest": 0}}}}}, "structure": {"host": {"relaxed_in": "r²SCAN", "relaxed_by": "our DFT code", "cell": {"a": 25.143, "b": 5.553, "c": 5.558}, "sites": [["Sr", "4a", 0, 0.2478, 0], ["Bi", "8b", 0.1999, 0.2819, 0.0875], ["Ta", "8b", 0.0833, 0.2521, 0.4973], ["O", "4a", 0, 0.2068, 0.4833], ["O", "8b", 0.0675, 0.4914, 0.7453], ["O", "8b", 0.0836, 0.0127, 0.2263], ["O", "8b", 0.1567, 0.317, 0.4776], ["O", "8b", 0.2503, 0.0204, 0.2961]], "starting_structure": "a measured one from the Crystallography Open Database"}, "defect_in_r²SCAN": {"supercell_vectors_Å": [[0.0, 0.0, -11.117], [0.0, 11.105, -5.558], [12.571, -2.776, 0.0]], "the_16_nearest_atoms_from_the_guest_by_charge_Å": {"+3, not settled": [["O", 1.42, 1.88, -1.16], ["O", 0.85, 2.48, 0.09], ["O", 1.92, -1.23, -1.36], ["O", 1.87, -1.06, 1.58], ["O", -2.28, -1.0, 1.17], ["O", -0.44, 0.69, 2.69], ["O", -0.47, -2.78, -0.22], ["O", -2.25, -1.06, -1.6], ["O", -0.42, 0.61, -3.11], ["O", -2.51, 1.77, 1.2], ["O", -0.25, 3.31, -0.3], ["O", -2.52, 1.69, -1.52], ["Ta", -2.36, -2.49, -0.15], ["Ta", -2.27, 0.35, 2.69], ["Ta", -2.26, 0.35, -2.96], ["Bi", 0.63, -2.68, -2.6]], "-1, not settled": [["O", 1.67, -1.39, 1.5], ["O", 1.74, -1.5, -1.42], ["O", 1.78, 1.45, -1.43], ["O", -0.65, 2.61, -0.42], ["O", -0.67, 0.43, 2.67], ["O", 1.76, 1.53, 1.53], ["O", -2.41, -1.24, 1.04], ["O", -0.64, 0.43, -3.03], ["O", -0.64, -3.06, -0.32], ["O", -2.46, -1.39, -1.71], ["O", -2.8, 1.49, 1.16], ["O", -2.89, 1.38, -1.6], ["Ta", -2.49, 0.07, 2.6], ["Ta", -2.49, -2.74, -0.22], ["Bi", 0.46, 2.69, -2.59], ["Ta", -2.49, 2.85, -0.24]]}}}, "notes": {"on all the methods": ["Charges from +3 to −1 were calculated, in a supercell of 112 atoms whose images lie 11.1 Å apart. There, at one mean-value k-point, away from Γ, VASP relaxed 108 defect structures with PBEsol, and then, with r²SCAN, the best at each charge that the defect held. A relaxation stops, often at its first step in the second functional, once it is predicted to gain under 4 meV more in the first or 8 meV in the second (16 after its first step), and that gain is counted. One that runs out of steps may have up to 50 meV left. The size correction (after Kumagai and Oba) uses a static permittivity of 66 to 85 by axis. Of the structures in PBEsol, 40 began from random distortions, at charges of +3, +2, +1 and −1. Where PBEsol left other forms near the best there, the lowest few were relaxed in r²SCAN too. Last, at +3 and +1, 32 in PBEsol began with two of the host's O atoms joined. That stage found no clearly lower state that is counted.", "This Ba has no valence electron left to give once the defect's charge is −1, so at +3 the further holes are on the host's atoms.", "Only the nearest neighbours are listed, so longer bonds may be left out.", "Every value leaves out spin–orbit coupling, which in r²SCAN narrows the host's gap by 0.02 eV (1%).", "The host was relaxed with its symmetry kept. On a coarser k-mesh that both codes took, VASP's gap with the supercell's PAW files differs from our DFT code's in HSE06 by −0.061 eV (−1.6%), and in DD-RSH-CAM by −0.062 eV (−1.4%). The conduction-band bottom is set by our DFT code's gap, so depths below it from VASP's cells would change by as much against VASP's own.", "DD-RSH-CAM's share of exact exchange comes from the electronic permittivity in r²SCAN, and wasn't made self-consistent. Fitted to the screening in the random-phase approximation on r²SCAN's bands, its inverse range is 1.40 Å⁻¹.", "The search can still miss a lower structure. In 91 settled defects of a random sample, twelve further random starting structures at each charge that they held lowered the least energy at some Fermi level by over 0.1 eV in 11, in r²SCAN's first supercell. The median of those falls was 0.4 eV (17% of the gap), and the largest 1.9 eV. Counting unstable charges too, 27 of 424 states fell by over 0.1 eV. This record's values include no such further random structures.", "To scale any error here, 0.1 eV is 2.7% of this crystal's gap in HSE06. The tests and other runs of ours that the methods' notes cite mostly used earlier builds of the programs."], "on r²SCAN": ["Aligned by the mean electrostatic potential, HSE06's valence-band top lies 0.57 eV below r²SCAN's, and its conduction-band bottom 0.28 eV above r²SCAN's, whose gap is 2.92 eV with the supercell's settings. Unless it is said below, a deep level stays put while those edges move, so its depth changes by that edge's shift.", "With r²SCAN, VASP also relaxed the states that are stable or nearly so in a larger supercell, of 252 atoms whose images lie 15.1 Å apart, and corrected them likewise. That changed their energies by +0.02 eV at +3, −0.04 eV at +1, −0.01 eV at 0, −0.02 eV at 0 with the hole trapped and −0.03 eV at −1. The results include those changes, while the structures and the relaxation that follows a capture are the first cell's. Any other charge takes the change of the nearest one that was repeated without a trapped carrier. Counting from the valence-band top, the first cell alone gave (+3/−1) unsettled at 0.94 eV.", "The level (+2/−1) isn't settled: at a charge of +2, its electron might trap itself in so polar a crystal, and no distortion that would trap it was calculated. Whatever that state's energy, the charges +3 and +1 cross 0.93 eV above the valence-band top and 2.84 eV below the conduction-band bottom. The charge of −1 may not be stable at all, since the state at a charge of +2 may lie lower.", "At a charge of −1, it has 9 O at 2.64 to 3.15 Å, where Bi had 6 O at 2.16 to 2.65 Å, and lies 0.6 Å off the site. At a charge of +3, it has 9 O at 2.63 to 3.20 Å, where Bi had 6 O at 2.16 to 2.65 Å (of which 1 O is now 3.33 Å away), and lies 0.9 Å off the site, and one O atom has moved 1.9 Å off its site, and two O have formed a bond of 1.43 Å.", "At a charge of +1 it or the atoms near it can rearrange, but the best such structure that was found misses being stable by 0.01 eV where it comes nearest: it has 10 O at 2.56 to 3.10 Å, where Bi had 6 O at 2.16 to 2.65 Å, and lies 0.7 Å off the site, and one O atom has moved 1.3 Å off its site, and two O have formed a bond of 1.49 Å.", "The following capture's numbers are only for information, and aren't settled, since one of its two states is never stable. At a charge of 0 the defect can capture an electron from the conduction-band bottom, which frees 3.09 eV. The atoms then move, by 4.2 amu^½ Å in mass-weighted distance, and give 0.87 eV to phonons, so the emission peaks at 2.22 eV. Of that relaxation, 0.30 eV is the correction for the cell's size, mostly for the ions' polarisation beyond it. The motion and its forces are only those within the cell. By the forces that set off that motion, the phonons' mean energy is 59 meV, and so the Huang–Rhys factor is 15. That makes the band 0.54 eV wide at half its height in the cold, and 0.59 eV at 300 K. The two states' parabolas cross 1.4 eV up, which is the classical barrier to capture without light. Any error in HSE06's gap passes into these energies. This capture is at the level (0/−1), 0.68 eV above the valence-band top and 3.09 eV below the conduction-band bottom. That isn't among the levels above, since the state at a charge of 0 misses being stable by 0.25 eV where it comes nearest. In that state the hole traps itself. 26% of its orbital is on one Bi, with 56% in all on five O nearby. The Bi's 6 bonds to O, of 2.19 to 2.59 Å, change by between −0.25 and +0.01 Å.", "These further numbers aren't settled. A state at a charge of +2 isn't counted, since this method can't put a further, loosely held hole on the same footing as the trapped first one. If it is counted, then by r²SCAN's own states, at +3, +2, +1, 0 and −1, without the trapped one, (+3/+2) lies 0.77 eV above the valence-band top, and (+2/−1) lies 0.98 eV above the valence-band top.", "There is only a bound on the energy at a charge of +2, so the levels on either side aren't settled, and nor is the energy in mid-gap.", "These numbers aren't settled, and are only for information. The charges that came out stable are +3 and −1. With the Fermi level at the valence-band top, the formation energy came out at 2.26 eV or less at a charge of +2. A bound isn't a run's energy, but that of the next charge with a weakly bound carrier added. Counted from the valence-band top, the runs put the level (+3/−1) at 0.93 eV. In mid-gap the formation energy came out at 0.33 eV.", "With the Fermi level at the valence-band top, the formation energy is 1.54 eV at a charge of 0. By these runs that charge is never stable.", "O₂ is taken as no richer than at 1000 K and 1 bar, and all else is at 0 K. With the Fermi level less than 0.50 eV above the valence-band top, or less than 1.55 eV below the conduction-band bottom, its energy is below zero, so it would form until it had pushed the Fermi level back.", "The supercell's shape and volume were held, and the strain around this Ba reaches its images, so the formation energies may be too high or too low.", "In such a compound of Bi and Ta, HSE06's gap may be too wide as well as too narrow, and the levels' depths err with it. The edges' error also passes into the formation energies of charged states, and of those with a shallow or localised carrier.", "At a charge of +3, some of the holes are in a bond between the host's own O atoms. In r²SCAN the lowest such bond that we found in the perfect crystal, calculated likewise, has its own level (+2/0) 0.75 eV above the valence-band top. The perfect crystal wasn't tried with several such bonds, which may attract each other, so a level at which a second one forms may still be the host's.", "The chemical potentials rest on energies at 0 K in r²SCAN, by our DFT code, of the elements, the host and any competing phases, each relaxed within its symmetry and searched for lower magnetic states in small cells. Those phases were picked from lists of known and predicted crystals by earlier calculations and learned potentials' estimates, so one may have been missed. Unmeasured cells that seem to be only the host with a little of the guest weren't counted.", "Between the charges +3 and −1 this Ba's Bader charge changes by only 0.01 e, so the carriers that make that difference probably lie mostly on the host's atoms."], "on HSE06": ["Our DFT code then relaxed the perfect cell and six of the defect's structures in HSE06, on the same lattice. The perfect cell's atoms moved by up to 0.07 Å, which gained 0.29 eV, and the defect's structures were given the same moves beforehand. The valence-band top and the gap of 3.76 eV are HSE06's by our DFT code for the crystal's own cell, whose atoms were relaxed likewise, but on a k-mesh and with its symmetry kept. That narrowed the gap by 0.01 eV.", "At each structure's end our DFT code searched for a lower electronic state, with the net spin free. The atoms were held in that search, so it can miss a state that is lower only once they have moved. For the states that count it found none more than 0.03 eV lower.", "With r²SCAN, VASP also relaxed the states that are stable or nearly so in a larger supercell, of 252 atoms whose images lie 15.1 Å apart, and corrected them likewise. That changed their energies by +0.02 eV at +3, −0.04 eV at +1, −0.02 eV at 0 and −0.03 eV at −1. HSE06 wasn't run in that cell, and its energies at those charges are given the same changes. Any other charge takes the change of the nearest one that was repeated without a trapped carrier. Where its own hole is spread and not trapped, that state takes the change of the one without it.", "As the Fermi level rises through the gap, the defect's charge goes from +3 to +2, then −1. (+3/+2) lies 0.91 eV above the valence-band top and 2.84 eV below the conduction-band bottom. (+2/−1) lies 1.07 eV above the valence-band top and 2.69 eV below the conduction-band bottom. It takes more than one electron at once (negative U), and there the charge +1 lies 0.06 eV higher and 0 lies 0.45 eV higher.", "Counting from the valence-band top, the study from r²SCAN's energies, in HSE06's gap of 3.77 eV on r²SCAN's structure, has (+3/−1) unsettled at 0.93 eV.", "At a charge of −1, it has 9 O at 2.62 to 3.18 Å, where Bi had 6 O at 2.12 to 2.77 Å, and lies 0.6 Å off the site. At a charge of +2, with one unpaired electron and 86% of the atoms' spin on two O, it has 10 O at 2.68 to 3.08 Å, where Bi had 6 O at 2.12 to 2.77 Å, and lies 0.9 Å off the site, and one O atom has moved 1.6 Å off its site, and two O have formed a bond of 1.30 Å. At a charge of +3, it has 8 O at 2.61 to 2.96 Å, where Bi had 6 O at 2.12 to 2.77 Å (of which 1 O is now 3.34 Å away), and lies 0.9 Å off the site, and one O atom has moved 1.9 Å off its site, and two O have formed a bond of 1.39 Å.", "The defect's own relaxation in HSE06 gained 0.26 eV at +3, 0.32 eV at +2, 0.15 eV at +1, 0.07 eV at 0 and 0.05 eV at −1.", "The following capture's numbers are only for information, and aren't settled, since one of its two states isn't counted as stable. At a charge of 0 the defect can capture an electron from the conduction-band bottom, which frees 3.13 eV. The atoms then move, by 4.7 amu^½ Å in mass-weighted distance, and give 0.98 eV to phonons, so the emission peaks at 2.15 eV. Of that relaxation, 0.28 eV is the correction for the cell's size, mostly for the ions' polarisation beyond it. The motion and its forces are only those within the cell. By the forces that set off that motion, the phonons' mean energy is 61 meV, and so the Huang–Rhys factor is 16. That makes the band 0.57 eV wide at half its height in the cold, and 0.63 eV at 300 K. The two states' parabolas cross 1.2 eV up, which is the classical barrier to capture without light. Any error in HSE06's gap passes into these energies. This capture is at the level (0/−1), 0.62 eV above the valence-band top and 3.13 eV below the conduction-band bottom. That isn't among the levels above, since the state at a charge of 0 misses being stable by 0.45 eV where it comes nearest. In that state, with one unpaired electron and 78% of the atoms' spin on three O and one Bi, it has 9 O at 2.65 to 3.13 Å, where Bi had 6 O at 2.12 to 2.77 Å, and lies 0.6 Å off the site.", "In such a compound of Bi and Ta, HSE06's gap may be too wide as well as too narrow, and the levels' depths err with it.", "The search can miss holes that are trapped on separate anions, and the hybrid was given a further start for them only where its notes say so, on one choice of atoms. So a state with several holes may lie lower than any here, by some tenths of an eV or more, which would move or add levels on the valence band's side.", "At a charge of +3 or +2, some of the holes are in a bond between the host's own O atoms. In HSE06 the lowest such bond that we found in the perfect crystal, calculated likewise, has its own level (+2/0) 0.88 eV above the valence-band top. To move two of the defect's holes into one far away would cost 0.28 eV at +3 and 0.83 eV at +2 (by that bond's energy in the first supercell). The perfect crystal wasn't tried with several such bonds, which may attract each other, so a level at which a second one forms may still be the host's."], "on DD-RSH-CAM": ["Our DFT code then relaxed the perfect cell and six of the defect's structures in DD-RSH-CAM, on the same lattice. The perfect cell's atoms moved by up to 0.13 Å, which gained 1.06 eV, and the defect's structures were given the same moves beforehand. The valence-band top and the gap of 4.43 eV are DD-RSH-CAM's by our DFT code for the crystal's own cell, whose atoms were relaxed likewise, but on a k-mesh and with its symmetry kept. That narrowed the gap by 0.03 eV. DD-RSH-CAM's share of exact exchange falls from 100% at short range to 19% at long range, which is the inverse of the crystal's electronic permittivity, and is half way between at 0.3 Å. Where a band edge is made of d levels whose shell isn't full, DD-RSH-CAM's gap can be far too wide: by 1 to 3 eV in the monoxides from MnO to NiO (Liu et al., 2020, J. Phys.: Condens. Matter 32, 015502). In our tests it is 0.7 eV too wide in TiO₂, whose shell is empty, and in LiCoO₂, whose cobalt has no moment, it is 6.5 eV where HSE06 gives 4.2.", "At each structure's end our DFT code searched for a lower electronic state, with the net spin free. The atoms were held in that search, so it can miss a state that is lower only once they have moved. For the states that count it found none more than 0.03 eV lower.", "With r²SCAN, VASP also relaxed the states that are stable or nearly so in a larger supercell, of 252 atoms whose images lie 15.1 Å apart, and corrected them likewise. That changed their energies by +0.02 eV at +3, −0.04 eV at +1, −0.02 eV at 0 and −0.03 eV at −1. DD-RSH-CAM wasn't run in that cell, and its energies at those charges are given the same changes. Any other charge takes the change of the nearest one that was repeated without a trapped carrier. Where its own hole is spread and not trapped, that state takes the change of the one without it.", "As the Fermi level rises through the gap, the defect's charge goes from +3 to +2, then −1. (+3/+2) lies 1.29 eV above the valence-band top and 3.14 eV below the conduction-band bottom. (+2/−1) lies 1.59 eV above the valence-band top and 2.84 eV below the conduction-band bottom. It takes more than one electron at once (negative U), and there the charge +1 lies 0.10 eV higher and 0 lies 0.47 eV higher.", "Counting from the valence-band top, the study from r²SCAN's energies, in HSE06's gap of 3.8 eV, has (+3/−1) unsettled at 0.93 eV.", "At a charge of −1, it has 8 O at 2.62 to 3.10 Å, where Bi had 6 O at 2.09 to 2.86 Å, and lies 0.6 Å off the site. At a charge of +2, with one unpaired electron and 91% of the atoms' spin on two O, it has 10 O at 2.67 to 3.13 Å, where Bi had 6 O at 2.09 to 2.86 Å, and lies 0.9 Å off the site, and one O atom has moved 1.6 Å off its site, and two O have formed a bond of 1.29 Å. At a charge of +3, it has 8 O at 2.60 to 3.01 Å, where Bi had 5 O at 2.09 to 2.86 Å, and lies 0.9 Å off the site, and one O atom has moved 1.9 Å off its site, and two O have formed a bond of 1.38 Å.", "The defect's own relaxation in DD-RSH-CAM gained 0.70 eV at +3, 0.72 eV at +2, 0.39 eV at +1, 0.17 eV at 0 and 0.13 eV at −1.", "The following capture's numbers are only for information, and aren't settled, since one of its two states isn't counted as stable. At a charge of 0 the defect can capture an electron from the conduction-band bottom, which frees 3.31 eV. The atoms then move, by 5.2 amu^½ Å in mass-weighted distance, and give 1.13 eV to phonons, so the emission peaks at 2.18 eV. Of that relaxation, 0.30 eV is the correction for the cell's size, mostly for the ions' polarisation beyond it. The motion and its forces are only those within the cell. By the forces that set off that motion, the phonons' mean energy is 59 meV, and so the Huang–Rhys factor is 19. That makes the band 0.61 eV wide at half its height in the cold, and 0.67 eV at 300 K. The two states' parabolas cross 1.1 eV up, which is the classical barrier to capture without light. Any error in DD-RSH-CAM's gap passes into these energies. This capture is at the level (0/−1), 1.12 eV above the valence-band top and 3.31 eV below the conduction-band bottom. That isn't among the levels above, since the state at a charge of 0 misses being stable by 0.47 eV where it comes nearest. In that state, with one unpaired electron and 79% of the atoms' spin on two O and one Bi, it has 9 O at 2.64 to 3.19 Å, where Bi had 6 O at 2.09 to 2.86 Å, and lies 0.6 Å off the site.", "The search didn't go past a charge of +3, at which two O are bonded to each other. Such a state can often take a further hole, so a higher charge may be stable.", "The search can miss holes that are trapped on separate anions, and the hybrid was given a further start for them only where its notes say so, on one choice of atoms. So a state with several holes may lie lower than any here, by some tenths of an eV or more, which would move or add levels on the valence band's side.", "At a charge of +3 or +2, some of the holes are in a bond between the host's own O atoms. In DD-RSH-CAM the lowest such bond that we found in the perfect crystal, calculated likewise, has its own level (+2/0) 1.38 eV above the valence-band top. To move two of the defect's holes into one far away would cost 0.22 eV at +3 and 0.90 eV at +2 (by that bond's energy in the first supercell). The perfect crystal wasn't tried with several such bonds, which may attract each other, so a level at which a second one forms may still be the host's."]}, "run_times": ["HSE06 single point, with a search for lower states, in our DFT code, 2 runs (112 atoms): 800 to 852 s each on 8 vCPUs (AMD EPYC, Intel Xeon).", "HSE06 relaxation, with a search for lower states, in our DFT code, 7 runs (112 atoms): 1,200 to 7,209 s each on 8 vCPUs (AMD EPYC, Intel Xeon).", "HSE06 band edges of the host in our DFT code (28 atoms): 61 s on 16 vCPUs (AMD EPYC).", "HSE06 relaxation of the host's own cell in our DFT code (28 atoms): 318 s on 8 vCPUs (AMD EPYC).", "HSE06 band edges of the host in our DFT code (28 atoms): 111 s on 8 vCPUs (AMD EPYC).", "DD-RSH-CAM single point, with a search for lower states, in our DFT code, 2 runs (112 atoms): 592 to 1,713 s each on 8 vCPUs (AMD EPYC).", "DD-RSH-CAM relaxation, with a search for lower states, in our DFT code, 7 runs (112 atoms): 2,359 to 15,687 s each on 8 vCPUs (AMD EPYC, Intel Xeon).", "DD-RSH-CAM band edges of the host in our DFT code (28 atoms): 129 s on 16 vCPUs (AMD EPYC).", "DD-RSH-CAM relaxation of the host's own cell in our DFT code (28 atoms): 524 s on 8 vCPUs (AMD EPYC).", "DD-RSH-CAM band edges of the host in our DFT code (28 atoms): 783 s on 8 vCPUs (Intel Xeon).", "HSE06 single point of a reference in our DFT code, 2 runs (1 to 2 atoms): 19 to 30 s each on 8 vCPUs (AMD EPYC).", "r²SCAN single point, with a search for lower states, in our DFT code, 3 runs (112 atoms): 195 to 405 s each on 8 vCPUs (AMD EPYC, Intel Xeon).", "r²SCAN single point of a reference in our DFT code, 2 runs (1 to 2 atoms): 2 to 5 s each on 8 vCPUs (AMD EPYC)."]}